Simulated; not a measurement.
{"formula": "HgZnS2", "space_group": "P-4m2", "property": "point defect", "of": {"defect": "F on S's site"}, "method": {"name": "HSE06 supercell at one k-point, with the atoms held where r²SCAN left them after a search in PBEsol, and corrected for its size", "program": "VASP 6.6.1, with our DFT code for the band gap and the permittivities, and pydefect 0.10.1 for the correction"}, "notes": ["Charges from +1 to −1 were calculated, in a supercell of 48 atoms whose images lie 10.6 Å apart. There, at one mean-value k-point, away from Γ, VASP relaxed twelve defect structures with PBEsol, and then, with r²SCAN, the best at each charge that the defect held. A relaxation stops, often at its first step in the second functional, once it is predicted to gain under 4 meV more in the first or 8 meV in the second, and that gain is counted. One that runs out of steps may have up to 50 meV left. The size correction (after Kumagai and Oba) uses a static permittivity of 11.9 to 17.4 by axis.", "Only the nearest neighbours are listed, so longer bonds may be left out."], "caution": "The crystal's structure or ground state is in some doubt; see the notes after the results.", "structure": {"cell": {"a": 3.963, "c": 5.744}, "sites": [["Hg", "1a", 0, 0, 0], ["Zn", "1c", 0.5, 0.5, 0.5], ["S", "2g", 0, 0.5, 0.28]], "relaxed_in": "r²SCAN", "starting_structure": "a calculated one from the Open Quantum Materials Database"}, "values": {"host_band_gap_eV": 1.54, "stable_charges": [1, -1], "transition_levels": [{"charges": "+1/-1", "above_valence_band_eV": 1.37, "below_conduction_band_eV": 0.17}]}, "ground_state": {"method": "r²SCAN", "program": "our DFT code", "energy_above_hull_meV_per_atom": 34, "magnetic_order": "none"}, "notes_on_the_results": {"notes": ["VASP then ran HSE06 on three of the defect's structures and on the perfect cell, with the atoms held. Those are the states that were stable in r²SCAN or might become so, and the hybrid hasn't tested any other charge. The valence-band top is the perfect cell's highest level, moved by r²SCAN's step from its k-point to the true top, and the gap of 1.5 eV is HSE06's by our DFT code. These values leave out spin–orbit coupling, which narrows the ground state's gap by 0.02 eV.", "As the Fermi level rises through the gap, the defect's charge goes from +1 to −1. (+1/−1) lies 1.37 eV above the valence-band top and 0.17 eV below the conduction-band bottom. It takes more than one electron at once (negative U), and there the charge 0 lies 0.16 eV higher by a hydrogen-like estimate.", "Counting from the valence-band top, the study from r²SCAN's energies, in the same gap, has (+1/−1) at 1.17 eV.", "At a charge of +1, it has 2 Zn at 2.02 Å, where S had 2 Zn at 2.35 Å and 2 Hg at 2.55 Å (of which 2 Hg are now 3.41 Å away), and lies 0.5 Å off the site. At a charge of −1, it has 2 Zn at 2.01 Å, where S had 2 Zn at 2.35 Å and 2 Hg at 2.55 Å (of which 2 Hg are now 2.95 Å away), and lies 1.2 Å off the site.", "The remaining notes are on the crystal's structure and ground state.", "Learned potentials relaxed some other structures of this formula and put them higher, and DFT didn't calculate them, so one may still be lower.", "Without spin–orbit coupling, a narrow gap in r²SCAN of a compound of Sb, Te, Hg or Tl can be too wide as well as too narrow."], "on_the_method": {"known_error": "Twenty donors' levels were 0.13 eV from measured ones on average, but the eight deeper than 0.1 eV were 0.3 off and the worst 1.2."}}, "run_times": {"this_property": ["Our DFT code, r²SCAN single point (4 atoms, 96 k-points): 6 s on 4 vCPUs (AMD EPYC).", "Our DFT code, HSE06 single point with band energies (4 atoms, 245 k-points, bands at 2 k-points): 23 s on 16 vCPUs (AMD EPYC).", "Our DFT code, r²SCAN single point with band energies (4 atoms, 216 k-points, bands at 4 k-points): 6 s on 4 vCPUs (AMD EPYC).", "Our DFT code, r²SCAN DFPT Γ-point phonons, permittivity and Born charges with their ground state (4 atoms, 256 k-points, 864-point k-mesh for the density and further k-points of its own for the field's response): 69 s on 4 vCPUs (AMD EPYC).", "pydefect, finite-size charge corrections, 16 runs: 2 to 3 s each on 4 vCPUs, summing to 34 s.", "Its runs, timed or not, include those on the perfect crystal, and the semilocal search for the defect's structures."]}}